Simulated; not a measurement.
{"formula": "SrCO3", "space_group": "Pnma", "property": "the thermal expansion, the Grüneisen parameter, and the volume and bulk modulus when warm", "method": {"name": "quasi-harmonic phonons, starting from the crystal as relaxed in r²SCAN", "program": "The DFT code; the learned potential PET-OMAD; the learned potential PET-MAD; the learned potential PET-OMat", "settings": {"functional": "PBEsol", "axes": false}, "run_in": "PBEsol", "by_quantity": ["bulk modulus: PBEsol, Reuss's bound at 300 K, on the crystal relaxed again in that", "Grüneisen parameter: PBEsol, quasi-harmonic to first order, at 300 K, on the crystal relaxed again in that", "heat capacity: PBEsol, quasi-harmonic to first order, at constant pressure, with the electrons' part, if any, at 300 K, on the crystal relaxed again in that", "linear thermal expansion: PBEsol, quasi-harmonic to first order, at 300 K, on the crystal relaxed again in that; a mean over directions"], "in_general": "Phonons at a few wavevectors are calculated with the crystal pulled and pushed, after relaxing it in the chosen functional. Grüneisen's relation gives the expansion, at the volume of 0 K. Further anharmonicity and magnetic disorder are left out. For 50 simple crystals at 300 K, PBEsol and r²SCAN were typically 5–10% off measurement, and one time in ten a quarter off (Adachi, 2009; Corruccini and Gniewek, 1961; others). The DFT code gives the forces and stresses. Our own scripts take the compliance and the phonons by finite differences, and sum over the modes. Learned potentials, on structures that they relaxed, usually guide the choice of wavevectors and swelling.", "caveats": ["Learned potentials only chose its wavevectors and screened its stability.", "Here the full approximation takes each frequency as a straight line in the strain. In our test on seven cubic crystals, a fifth to a third of its rise over the first-order value came from that simplification.", "This first-order formula was chosen here over the full quasi-harmonic one because it matched measured expansions better, and this crystal may have been among those compared."]}, "caution": "Some of these results are doubtful; see the notes after them.", "values": {"mean_linear_thermal_expansion_at_300_K_by_PBEsol_in_10⁻⁶/K": 20.7, "mean_linear_thermal_expansion_from_300_to_1000_K_by_PBEsol_in_10⁻⁶/K": null, "mean_Grüneisen_parameter_at_300_K_by_PBEsol": 1.68, "thermal_pressure_coefficient_at_300_K_by_PBEsol_in_MPa/K": 3.59, "Reuss_bulk_modulus_at_300_K_by_PBEsol_in_GPa": "55.1 (and 60.0 at 0 K without vibrations)", "heat_capacity_at_constant_pressure_at_300_K_by_PBEsol_in_J/(K·mol_of_atoms)": 17.0, "volume_at_300_K_with_vibrations_by_PBEsol_in_Å³_per_atom": "13.02 (and 12.72 without them)", "mean_linear_thermal_expansion_at_300_K_in_the_full_quasi-harmonic_approximation_by_PBEsol_in_10⁻⁶/K": 23.5, "share_of_the_positive_part_of_the_expansion_at_300_K_that_modes_with_a_negative_Grüneisen_parameter_cancel_by_PBEsol_in_%": 0}, "structure": {"cell": {"a": 5.992, "b": 5.115, "c": 8.43}, "sites": [["Sr", "4c", 0.2434, 0.25, 0.0837], ["C", "4c", 0.0868, 0.25, 0.7415], ["O", "4c", 0.0962, 0.25, 0.5892], ["O", "8d", 0.0874, 0.0321, 0.8183]], "relaxed_in": "r²SCAN", "starting_structure": "a measured one from the Crystallography Open Database"}, "notes_on_the_results": {"notes": ["Thermal expansion, quasi-harmonic to first order, in the DFT code with PBEsol, after relaxing the crystal again in that method, to 12.72 Å³ per atom. The phonons are frozen waves at one special wavevector, in a supercell of 40 atoms, with the crystal pulled and pushed by up to 0.8%. The wavevectors were chosen by the learned potentials PET-OMAD and PET-MAD, which give 21.3 and 19.7 × 10⁻⁶/K for the mean coefficient, on structures that the potentials relaxed and DFT didn't. In our tests such a set typically missed a denser one's mean coefficient by 1%, and one time in ten by 4%.", "At 300 K the mean linear coefficient is 20.7 × 10⁻⁶/K. The mean coefficient is 13.3 at 100 K, 19.1 at 200 K, 21.4 at 400 K, 21.8 at 500 K and 22.2 at 700 K. By 1000 K its mean length has changed by over 1.7%, beyond which this first-order theory isn't trusted. At face value, and if the crystal stays solid, it gives 22.5 at 1000 K, 22.6 at 1300 K and an average of 22.0 from 300 to 1000 K, which isn't counted as a result. The modes and the stiffness are kept as at 0 K, so a real crystal's coefficient usually rises further when hot.", "At 300 K the coefficient is the mean Grüneisen parameter, 1.68, times the heat capacity, 2.14 J/(K cm³), over three times the bulk modulus, 57.8 GPa by Reuss's bound, all at the volume that zero-point motion gives at 0 K. The first two multiply to the thermal pressure coefficient, by which the pressure rises at fixed volume: 3.59 MPa/K. The full quasi-harmonic approximation, which lets the crystal soften as it swells, gives 23.5 × 10⁻⁶/K, and in insulators tends to overshoot. Here the full approximation takes each frequency as a straight line in the strain. In our test on seven cubic crystals, a fifth to a third of its rise over the first-order value came from that simplification.", "The lowest third of the modes, at 126 cm⁻¹ on average and with 50% of their kinetic energy on Sr, have a Grüneisen parameter of 1.84, and add 11.0 × 10⁻⁶/K to the mean coefficient. For the middle third (305 cm⁻¹, 82% on O) those are 1.87 and 9.5, and for the highest (1095 cm⁻¹, 54% on O) 0.14 and 0.2. In our test, a finer set of wavevectors typically moved such a parameter by under 0.1, but by up to 0.4, and a frequency by up to 6%. No mode at these wavevectors has a negative Grüneisen parameter.", "Zero-point motion changes the static crystal's volume by +1.04%, and warming to 300 K by a further +1.28%, which makes 13.02 Å³ per atom. That takes the bulk modulus from the static crystal's 60.0 GPa to 55.1. The heat capacity at 300 K is 16.5 J/(K·mol of atoms) at constant volume, and 17.0 at constant pressure.", "The calculated modes' frequencies follow, in cm⁻¹ at the volume of 0 K, with each one's Grüneisen parameter under an even pressure in brackets. At q = (1/2, 0, 1/2): 2 × 71 (0.44), 2 × 82 (1.53), 2 × 84 (0.67), 2 × 87 (1.59), 2 × 133 (1.25), 2 × 138 (1.60), 2 × 149 (3.45), 2 × 166 (2.16), 2 × 172 (2.54), 2 × 173 (3.28), 2 × 179 (3.47), 2 × 179 (2.15), 2 × 201 (2.14), 2 × 203 (2.07), 2 × 213 (2.10), 2 × 219 (1.97), 2 × 256 (1.34), 2 × 257 (1.29), 4 × 673 (0.17), 2 × 682 (0.23), 2 × 683 (0.23), 4 × 845 (0.00), 2 × 1065 (0.15), 2 × 1066 (0.15), 2 × 1408 (0.19), 2 × 1424 (0.17), 2 × 1460 (0.17), 2 × 1469 (0.16). Here q is in the reciprocal axes of the conventional cell.", "In DFT the crystal is stable at the wavevectors that were calculated, near the volume that zero-point motion gives it, and hasn't been tested elsewhere. It is stable throughout the zone in the learned potentials PET-OMAD, PET-MAD and PET-OMat, on structures that the potentials relaxed and DFT didn't. Left out are defects, melting and other changes of phase, and any anharmonicity beyond the modes' shift with strain."], "on_the_method": {"caveats": ["The wavevectors were chosen by the learned potentials PET-OMAD and PET-MAD, which give 21.3 and 19.7 × 10⁻⁶/K for the mean coefficient, on structures that the potentials relaxed and DFT didn't. In our tests such a set typically missed a denser one's mean coefficient by 1%, and one time in ten by 4%.", "For the middle third (305 cm⁻¹, 82% on O) those are 1.87 and 9.5, and for the highest (1095 cm⁻¹, 54% on O) 0.14 and 0.2. In our test, a finer set of wavevectors typically moved such a parameter by under 0.1, but by up to 0.4, and a frequency by up to 6%."]}}, "run_times": {"this_calculation": ["PBEsol single point, 48 runs: from 2 s (20 atoms, 36 k-points) to 45 s (40 atoms, 20 k-points) on 4 vCPUs, summing to 15 min.", "PBEsol relaxation (20 atoms, 36 k-points, 7 steps): 18 s on 4 vCPUs (AMD EPYC).", "The learned potential PET-OMAD, relaxation, and quasi-harmonic phonons in supercells (20-atom unit cell): 65 s on 4 vCPUs (Intel Xeon).", "The learned potential PET-MAD, relaxation, and quasi-harmonic phonons in supercells (20-atom unit cell): 2.2 min on 4 vCPUs (Intel Xeon).", "The learned potential PET-OMat, relaxation, and quasi-harmonic phonons in supercells (20-atom unit cell): 69 s on 4 vCPUs (Intel Xeon).", "Together these used 78 vCPU-minutes."]}}